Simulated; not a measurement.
{"formula": "C10H14N8O5", "space_group": "Pmmn", "property": "refractive index and optical absorption", "method": {"name": "r²SCAN+rVV10 by independent particles, moved to HSE06's gap, without excitons, local fields, phonons or spin–orbit coupling", "program": "dft", "known_error": "In our tests on three crystals of molecules or rare-gas atoms the refractive index was 6 to 9% too high, partly because their relaxed cells are denser than the measured ones."}, "notes": ["The onsets rest on HSE06's gap, which is too narrow in such crystals, and leave out excitons, which lower a real edge and so take back much of that error, or reverse it. In our two tests, that gap lay 0.3 and 0.4 eV above the measured edge of absorption.", "Coordinates of k are in the reciprocal axes of the conventional cell.", "The remaining notes are on the crystal's structure and ground state.", "In a crystal of molecules, the gap in r²SCAN+rVV10 was typically 35 to 45% narrower than by G₀W₀ in our tests."], "structure": {"origin_choice": 2, "cell": {"a": 10.173, "b": 11.912, "c": 4.895}, "sites": [["C", "4e", 0.25, 0.0163, 0.088], ["C", "4e", 0.25, 0.5921, 0.9069], ["C", "4f", 0.579, 0.25, 0.1309], ["C", "8g", 0.0648, 0.591, 0.1914], ["H", "4e", 0.25, 0.0941, 0.9714], ["H", "4e", 0.25, 0.5758, 0.687], ["H", "4f", 0.0274, 0.25, 0.1017], ["H", "4f", 0.1748, 0.25, 0.5519], ["H", "4f", 0.5999, 0.25, 0.3501], ["H", "8g", 0.1032, 0.057, 0.4015], ["O", "2a", 0.25, 0.25, 0.4305], ["O", "8g", 0.0384, 0.1223, 0.7002], ["N", "8g", 0.1297, 0.6481, -0.0119], ["N", "8g", 0.1313, 0.4955, 0.2462]], "relaxed_in": "r²SCAN+rVV10", "starting_structure": "a measured one from the Crystallography Open Database"}, "values": {"refractive_index_at_long_wavelengths": 1.68, "electronic_permittivity": 2.83, "refractive_index_at_589_nm": 1.7, "refractive_index_at_589_nm_by_polarisation": {"along a": 1.74, "along b": 1.7, "along c": 1.66}, "birefringence_at_long_wavelengths": 0.082, "birefringence_at_589_nm": 0.086, "abbe_number": 56, "onset_of_direct_absorption_at_1_per_μm_eV": 6.51, "onset_above_band_gap_eV": 0.16, "onset_of_direct_absorption_at_10_per_μm_eV": 6.81, "direct_absorption_at_589_nm_per_μm": 0, "efficiency_of_an_ideal_solar_cell_0.5_μm_thick_by_direct_absorption_percent": 0.0}, "ground_state": {"method": "r²SCAN+rVV10", "program": "dft", "energy_above_hull_meV_per_atom": 114, "magnetic_order": "none"}, "notes_on_the_results": {"notes": ["Every transition is moved up by 1.16 eV, which makes the least direct gap 6.36 eV, as in HSE06. That is also its band gap, to within 0.02 eV.", "The transition across r²SCAN+rVV10's least direct gap, at the zone-boundary point k = (0, 0, 0.5), is forbidden or nearly so: its Kane energy 2|p|²/m is under 0.01 eV. The first transition at that point whose mean Kane energy is 1 eV or more lies 1.10 eV higher.", "Some polarisation reaches 1 per μm at 6.48 eV, and at 6.81 eV all of them do, a spread of 0.33 eV. By axis, it is first reached at 6.81 eV along a, 6.48 eV along b and 6.76 eV along c.", "Up to 13 eV, the mean ε₂, smoothed by 0.1 eV, has a peak of 3.7 at 7.8 eV.", "The remaining notes are on the crystal's structure and ground state.", "Its volume ends 5% smaller than in the measured structure from which it began. The calculation leaves out thermal and zero-point expansion."]}, "run_times": {"this_property": ["HSE06 single point with band energies (74 atoms, 8 k-points, bands at 4 k-points): 54 s on 16 vCPUs (Intel Xeon).", "r²SCAN+rVV10 single point with independent-particle optics (74 atoms, 36 k-points, 18-point k-mesh for the optics, 282 bands, k·p interpolation between the k-points): 72 s on 16 vCPUs (Intel Xeon).", "r²SCAN+rVV10 single point with independent-particle optics (74 atoms, 36 k-points, 1 k-point for the optics, 111 empty bands): 46 s on 16 vCPUs (Intel Xeon).", "Together these used 46 vCPU-minutes."]}}